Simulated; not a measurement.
{"formula": "Ba4Pd2Ag", "space_group": "Cm", "property": "relaxed structure and formation energy", "method": {"name": "r²SCAN", "program": "dft", "known_error": "On alloys and other crystals with few anions or none in our tests, it missed measured formation enthalpies by 0.05 eV per atom and volumes by 1.5% on average. Its competing phases and elements may have used any of our builds. Put on one zero, their energies agreed within 0.13 meV per atom in nine of ten, but about one magnetic run in fifty ended in another state."}, "notes": ["A learned potential took the relaxation's first steps, and DFT finished it. No distortion of lower symmetry was looked for, except any that an order of spins or orbitals brings, so the crystal may be unstable against one.", "The hull is built from a list of measured and predicted phases of these elements, in the same method. Most of those were relaxed by a learned potential and then loosely by DFT, which in a few left the potential's cell as it was.", "In our tests the cohesive energies of 22 transition metals missed by 0.4 eV per atom on average, and a compound carries its elements' errors in proportion.", "The states at the Fermi level are averaged over about 0.1 eV.", "A label such as Ba1 counts that element's sites, in the structure's order.", "The formation energy is relative to bcc Ba, fcc Pd (ferromagnetic in r²SCAN, unlike the real metal; the moments lower that metal by about 10 meV per Pd atom) and fcc Ag.", "Our list of phases has no other structure of this formula, so none was compared."], "values": {"formation_energy_eV_per_atom": -0.415, "energy_above_hull_meV_per_atom": 23, "cohesive_energy_eV_per_atom": 3.16, "band_gap_eV": 0.0, "states_at_fermi_level_per_eV_per_atom": 0.49, "unenhanced_sommerfeld_coefficient_mJ_per_K2_per_mol_of_atoms": 1.16, "density_g_per_cm3": 5.52, "volume_Å3_per_atom": 37.36, "magnetic_order": "none", "dimensions_of_bonding": 3, "is_polar": true, "nearest_neighbours_Å": {"Pd–Ag": 3.03, "Pd–Pd": 3.13, "Ba–Pd": 3.19, "Ba–Ag": 3.33}, "neighbours": {"Ba1": "3 Pd (2 at 3.31 and 1 at 3.37 Å) and 2 Ag at 3.33 and 3.47 Å", "Ba2": "3 Pd (2 at 3.28 and 1 at 3.45 Å), 2 Ag at 3.34 and 3.58 Å and 7 Ba at 4.13 to 4.33 Å", "Ba3": "4 Pd (1 at 3.26, 2 at 3.35 and 1 at 3.39 Å), 1 Ag at 3.59 Å and 2 Ba at 3.97 Å", "Ba4": "4 Pd (1 at 3.30, 2 at 3.32 and 1 at 3.60 Å), 1 Ag at 3.59 Å and 2 Ba at 3.88 Å", "Ba5": "4 Pd at 3.24 to 3.48 Å, 2 Ag at 3.45 and 3.46 Å and 8 Ba at 3.97 to 4.42 Å", "Ba6": "3 Pd (1 at 3.19, 1 at 3.23 and 1 at 3.26 Å), 2 Ag at 3.40 and 3.45 Å and 2 Ba at 3.88 and 4.13 Å", "Pd1": "7 Ba at 3.19 to 3.60 Å", "Pd2": "2 Pd at 3.13 Å and 7 Ba at 3.23 to 3.45 Å", "Pd3": "1 Ag at 3.03 Å, 1 Pd at 3.13 Å and 7 Ba at 3.26 to 3.48 Å", "Ag1": "7 Ba at 3.40 to 3.59 Å", "Ag2": "2 Pd at 3.03 Å and 7 Ba at 3.33 to 3.59 Å"}, "lowest_mixture_of_other_formulas": [{"formula": "Ba2Pd", "space_group": "R3m", "share_of_atoms": 0.429, "formation_energy_eV_per_atom": -0.452, "structure_is_from": "OQMD"}, {"formula": "BaAg", "space_group": "Pnma", "share_of_atoms": 0.286, "formation_energy_eV_per_atom": -0.267, "structure_is_from": "the Materials Project"}, {"formula": "BaPd", "space_group": "P6_3/mmc", "share_of_atoms": 0.286, "formation_energy_eV_per_atom": -0.589, "structure_is_from": "the Materials Project"}], "energy_above_that_mixture_meV_per_atom": 23}, "structure": {"cell": {"a": 12.941, "b": 9.84, "c": 8.676, "beta": 108.76}, "sites": [["Ba", "2a", 0, 0, 0], ["Ba", "2a", 0.0071, 0, 0.5172], ["Ba", "2a", 0.488, 0, 0.9952], ["Ba", "2a", 0.5, 0, 0.5156], ["Ba", "4b", 0.2262, 0.2383, 0.8691], ["Ba", "4b", 0.2457, 0.2353, 0.3777], ["Pd", "2a", 0.2747, 0, 0.1415], ["Pd", "2a", 0.2889, 0, 0.6513], ["Pd", "4b", 0.442, 0.2543, 0.725], ["Ag", "2a", 0.7808, 0, 0.1481], ["Ag", "2a", 0.7927, 0, 0.6523]], "relaxed_in": "r²SCAN", "before_relaxation": {"source": "a calculated one from the Alexandria database", "space_group": "Cm", "cell": {"a": 13.068, "b": 9.873, "c": 8.815, "beta": 109.11}, "sites": [["Ba", "2a", 0, 0, 0], ["Ba", "2a", 0.006, 0, 0.5181], ["Ba", "2a", 0.4886, 0, 0.996], ["Ba", "2a", 0.4991, 0, 0.5153], ["Ba", "4b", 0.2239, 0.239, 0.8689], ["Ba", "4b", 0.2411, 0.2354, 0.3771], ["Pd", "2a", 0.2765, 0, 0.1434], ["Pd", "2a", 0.2875, 0, 0.6517], ["Pd", "4b", 0.4401, 0.2529, 0.7252], ["Ag", "2a", 0.782, 0, 0.15], ["Ag", "2a", 0.7907, 0, 0.6515]]}}, "notes_on_the_results": {"notes": ["No lower state came from starting with parallel spins."]}, "run_times": {"relaxation_and_ground_state": ["The learned potential PET-MAD, first guess at the structure, which DFT may not use (14 atoms): 9 s on 4 vCPUs (AMD EPYC).", "r²SCAN single point, 2 runs (14 atoms): 47 s (72 k-points, light settings) and 90 s (18 k-points, spin-polarised) on 4 vCPUs (Intel Xeon).", "r²SCAN single point, 2 runs (14 atoms, 72 k-points, spin-polarised, light settings): 40 to 41 s each on 16 vCPUs (Intel Xeon).", "r²SCAN relaxation, 2 runs (14 atoms): 34 s (180 k-points, 2 steps) and 67 s (84 k-points, 5 steps) on 16 vCPUs (Intel Xeon).", "r²SCAN single point with band energies (14 atoms, 105 k-points, bands at 149 k-points): 50 s on 16 vCPUs (Intel Xeon).", "Together these used 72 vCPU-minutes."]}}